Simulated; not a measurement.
{"formula": "SrAu3Ga4", "space_group": "P4/mmm", "property": "surface energy and work function", "of": {"face": "(1 0 2)", "termination": "Ga, with AuGa at 0.54 Å beneath it as cut"}, "method": {"name": "r²SCAN on a slab", "program": "dft", "known_error": "In our r²SCAN tests, work functions were 0.2 eV too low on average and up to 0.7 (37 faces of 16 crystals), and five elements' mean surface energies within 21% of measurement; compounds' are untested."}, "notes": ["The surface stress is rough: in our test on one face of a metal, it went from 0.8 to 1.9 N/m with the mesh and the thickness.", "The cut breaks 11.1 Sr–Ga (3.57 Å), 9.3 Ga–Ga (2.93 to 3.10 Å), 7.4 Au–Ga (2.62 to 2.64 Å), 7.4 Sr–Au (3.40 Å) and 1.9 Au–Au (2.78 Å) bonds per nm², for the two new faces together.", "The slab is bare and stoichiometric. A learned potential (PET-OMat) chose its cut and starting positions, from which r²SCAN relaxed it. A reconstruction may have been missed, and no other thickness was tried.", "The values leave out spin–orbit coupling."], "values": {"surface_energy_J_per_m2": 0.82, "work_function_eV": 3.91, "tensile_surface_stress_averaged_over_directions_N_per_m": 0.2, "outer_atoms_move_out_from_slab_middle_A": {"Ga": -0.02}}, "structure": {"cell": {"a": 4.391, "c": 8.569}, "sites": [["Sr", "1a", 0, 0, 0], ["Au", "1b", 0, 0, 0.5], ["Au", "2h", 0.5, 0.5, 0.1623], ["Ga", "4i", 0, 0.5, 0.3289]], "relaxed_in": "r²SCAN", "starting_structure": "a calculated one from the Materials Project", "slab": {"atoms": 32, "thickness_A": 12.3, "surface_cell": {"a": 4.39, "b": 12.27, "gamma": 90.0}}}, "ground_state": {"method": "r²SCAN", "program": "dft", "energy_above_hull_meV_per_atom": 2, "magnetic_order": "none"}, "run_times": {"this_property": ["The learned potential PET-OMat, first guess at the structure, which DFT may not use (8 atoms): 8 s on 4 vCPUs (Intel Xeon).", "The learned potential PET-OMat, screening and relaxations of candidate slabs, 3 runs (at most 112 atoms): from 30 s (1 face) to 4.2 min (12 faces) on 16 vCPUs, summing to 5.2 min.", "r²SCAN relaxation in a fixed cell (32 atoms, 27 k-points, cell with vacuum, 4 steps): 3.1 min on 4 vCPUs (Intel Xeon 6975P-C).", "r²SCAN relaxation in a fixed cell, 3 runs (cell with vacuum): from 20 s (16 atoms, 81 k-points, 4 steps) to 39 s (24 atoms, 45 k-points, 5 steps) on 16 vCPUs (AMD EPYC), summing to 88 s.", "r²SCAN single point, 4 runs: from 35 s (8 atoms, 1,352 k-points) to 2.5 min (32 atoms, 65 k-points, cell with vacuum) on 4 vCPUs, summing to 5.3 min.", "r²SCAN single point, 4 runs: from 12 s (16 atoms, 648 k-points) to 42 s (24 atoms, 91 k-points, cell with vacuum) on 16 vCPUs (AMD EPYC), summing to 1.7 min.", "Together these used 2.8 vCPU-hours.", "These runs were for 4 cuts of its faces together."]}}